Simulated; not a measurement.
{"formula": "C2H8N2", "space_group": "P2_1/c", "property": "refractive index and optical absorption", "method": {"name": "r²SCAN+rVV10 by independent particles, moved to HSE06's gap, without excitons, local fields, phonons or spin–orbit coupling", "program": "dft", "known_error": "In our tests on three crystals of molecules or rare-gas atoms the refractive index was 6 to 9% too high, partly because their relaxed cells are denser than the measured ones."}, "notes": ["The onsets rest on HSE06's gap, which is too narrow in such crystals, and leave out excitons, which lower a real edge and so take back much of that error, or reverse it. In our two tests, that gap lay 0.3 and 0.4 eV above the measured edge of absorption.", "Coordinates of k are in the reciprocal axes of the conventional cell.", "The remaining notes are on the crystal's structure and ground state.", "In a crystal of molecules, the gap in r²SCAN+rVV10 was typically 35 to 45% narrower than by G₀W₀ in our tests."], "structure": {"cell": {"a": 4.904, "b": 6.934, "c": 5.337, "beta": 114.89}, "sites": [["C", "4e", 0.0528, 0.0722, 0.1191], ["H", "4e", 0.0225, 0.0077, 0.2935], ["H", "4e", 0.0934, 0.6993, 0.444], ["H", "4e", 0.3946, 0.1976, 0.0529], ["H", "4e", 0.4999, 0.0153, 0.2679], ["N", "4e", 0.3657, 0.1341, 0.2138]], "relaxed_in": "r²SCAN+rVV10", "starting_structure": "a measured one from the Crystallography Open Database"}, "values": {"refractive_index_at_long_wavelengths": 1.6, "electronic_permittivity": 2.57, "refractive_index_at_589_nm": 1.62, "refractive_index_at_589_nm_by_polarisation": {"along b": 1.61, "nearly perpendicular to the ab plane": 1.62, "at 6° from a": 1.63}, "birefringence_at_long_wavelengths": 0.015, "birefringence_at_589_nm": 0.015, "abbe_number": 64, "onset_of_direct_absorption_at_1_per_μm_eV": 6.29, "onset_above_band_gap_eV": 0.28, "onset_of_direct_absorption_at_10_per_μm_eV": 6.59, "direct_absorption_at_589_nm_per_μm": 0, "efficiency_of_an_ideal_solar_cell_0.5_μm_thick_by_direct_absorption_percent": 0.0}, "ground_state": {"method": "r²SCAN+rVV10", "program": "dft", "energy_above_hull_meV_per_atom": 86, "magnetic_order": "none"}, "notes_on_the_results": {"notes": ["Every transition is moved up by 1.13 eV, which makes the least direct gap 6.27 eV, as in HSE06. The band gap in HSE06 is 6.01 eV, and without phonons nothing is absorbed between the two.", "The transition across r²SCAN+rVV10's least direct gap, at the zone-boundary point k = (0.5, 0, 0), is allowed: its Kane energy 2|p|²/m is 2.23 eV, as a mean over polarisations. That is summed over the 2 transitions within about 0.03 eV of the lowest.", "Some polarisation reaches 1 per μm at 6.27 eV, and at 6.46 eV all of them do, a spread of 0.19 eV. The first polarisation lies along c and the last nearly perpendicular to the bc plane, 86° apart.", "Up to 13 eV, the mean ε₂, smoothed by 0.1 eV, has peaks of 0.67 at 7.2 eV and 2.9 at 11.0 eV.", "The remaining notes are on the crystal's structure and ground state.", "Its volume ends 9% smaller than in the measured structure from which it began. The calculation leaves out thermal and zero-point expansion."]}, "run_times": {"this_property": ["HSE06 single point with band energies (24 atoms, 45 k-points, bands at 8 k-points): 12 s on 16 vCPUs (Intel Xeon).", "r²SCAN+rVV10 single point with independent-particle optics (24 atoms, 100 k-points, 50-point k-mesh for the optics, 74 bands, k·p interpolation between the k-points): 7 s on 16 vCPUs (AMD EPYC).", "r²SCAN+rVV10 single point with independent-particle optics (24 atoms, 100 k-points, 1 k-point for the optics, 35 empty bands): 6 s on 16 vCPUs (Intel Xeon).", "Together these used 6.7 vCPU-minutes."]}}